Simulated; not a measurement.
{"formula": "CsPbI3", "space_group": "Pnma", "property": "an insulator's quasiparticle gap, with spin–orbit coupling", "method": {"name": "G₀W₀ with spin–orbit coupling, starting from the crystal as relaxed in r²SCAN+rVV10", "program": "dft", "run_in": "G₀W₀ with spin–orbit coupling", "as_run": ["G₀W₀ from r²SCAN, by the DFT code, on the structure that r²SCAN+rVV10 relaxed in the DFT code, with the screening's full dependence on frequency and without phonons. Each band edge is then moved as spin–orbit coupling moves it in r²SCAN."], "by_quantity": ["band gap, least direct gap: G₀W₀ from r²SCAN, plus r²SCAN's shift by spin–orbit coupling"], "in_general": "One step of many-body perturbation theory corrects the band edges, usually r²SCAN's. With elements beyond Ni, each then moves as spin–orbit coupling moves it in r²SCAN. Excitons and phonons are left out. On 23 heavy-atom crystals it missed measured gaps by 0.2 eV on average and 0.9 at worst, mostly too wide. Beyond those, CsF's was 0.8 too narrow. Copper's filled d levels make gaps about 1 eV too narrow, probably partly because our basis is incomplete. The DFT code calculates the quasiparticle levels, and r²SCAN's with and without the coupling. Our own scripts extrapolate the first in plane waves and k-points, interpolate them onto the crystal's denser bands, and add the coupling's effect.", "caveats": ["No parameter was fitted to measurement, but r²SCAN is G₀W₀'s usual start here because it came nearest to measured gaps in tests, which may have included this crystal.", "Two forms have this group. This is the black perovskite, and the yellow form is calculated apart."]}, "notes": ["G₀W₀ from r²SCAN, by the DFT code, on the structure that r²SCAN+rVV10 relaxed in the DFT code, with the screening's full dependence on frequency and without phonons. Each band edge is then moved as spin–orbit coupling moves it in r²SCAN."], "structure": {"cell": {"a": 9.057, "b": 12.462, "c": 8.275}, "sites": [["Cs", "4c", 0.09, 0.25, 0.4608], ["Pb", "4a", 0, 0, 0], ["I", "4c", 0.4975, 0.25, 0.5826], ["I", "8d", 0.1898, 0.5392, 0.6788]], "relaxed_in": "r²SCAN+rVV10", "starting_structure": "a measured one from the Crystallography Open Database"}, "values": {"band_gap_by_G₀W₀_plus_r²SCAN's_shift_by_spin–orbit_coupling_in_eV": 1.97, "least_direct_gap_by_G₀W₀_plus_r²SCAN's_shift_by_spin–orbit_coupling_in_eV": 1.97, "excess_of_the_least_direct_gap_over_the_band_gap_by_G₀W₀_plus_r²SCAN's_shift_by_spin–orbit_coupling_in_eV": 0}, "notes_on_the_results": {"notes": ["Band gap in G₀W₀, with spin–orbit coupling: 1.97 eV, direct, at Γ. Without the coupling the band gap is 3.05 eV. The steps and the error that follow are of that gap.", "In r²SCAN without rVV10, G₀W₀'s two edge states lie 2.08 eV apart. With bare exact exchange in place of r²SCAN's exchange and correlation they would lie 6.8 eV apart, so screening takes back 3.7 eV. The quasiparticles' weights Z are 0.78 at the top and 0.79 at the bottom.", "Convergence: 8 k-points, with the screening and the empty bands cut off at 100 eV, give an unconverged 2.86 eV. Extrapolating the mesh, from 4 and 8 points, changes that by +0.02 eV. Extrapolating the basis, by runs with harder PAW files and cutoffs of up to 260 eV on a coarser mesh, and by a remainder that is fitted to higher cutoffs in small cells, changes it by +0.18 eV. The numerical error is about ±0.06 eV, mostly from the basis."], "on_the_method": {"caveats": ["The numerical error is about ±0.06 eV, mostly from the basis."], "uncertainty_of_the_calculation": {"band gap": "0.06 eV"}}}, "run_times": {"this_calculation": ["G₀W₀@r²SCAN quasiparticle energies with their ground state, 2 runs (20 atoms): 53 s (1 k-point, 2,446 bands, 105 eV screening cutoff) and 91 s (4 k-points, 2,269 bands, 100 eV screening cutoff) on 16 vCPUs (AMD EPYC).", "G₀W₀@r²SCAN quasiparticle energies with their ground state, 3 runs (20 atoms): from 93 s (8 k-points, 2,269 bands, 100 eV screening cutoff) to 6.3 min (1 k-point, 9,055 bands, 260 eV screening cutoff) on 60 vCPUs (AMD EPYC), summing to 12 min.", "G₀W₀@r²SCAN quasiparticle energies with their ground state (20 atoms, 1 k-point, 2,269 bands, 100 eV screening cutoff): 80 s on 4 vCPUs (Intel Xeon).", "r²SCAN+rVV10 single point with band energies (20 atoms, 18 k-points, bands at 1 k-point): 32 s on 4 vCPUs (Intel Xeon).", "r²SCAN single point (20 atoms, 18 k-points): 33 s on 4 vCPUs (Intel Xeon).", "r²SCAN single point (20 atoms, 54 k-points): 19 s on 16 vCPUs (AMD EPYC).", "r²SCAN single point with band energies (20 atoms, 18 k-points, bands at 47 k-points): 37 s on 16 vCPUs (AMD EPYC).", "r²SCAN single point with band energies (20 atoms, 18 k-points, bands at 4 k-points): 46 s on 4 vCPUs (Intel Xeon).", "r²SCAN+SOC single point with band energies (20 atoms, 18 k-points, with a search for the band edges over many further k-points): 52 s on 16 vCPUs (AMD EPYC).", "Together these used 13 vCPU-hours."]}}